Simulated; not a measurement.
{"formula": "TiSnO3", "space_group": "R-3", "property": "point defect", "of": {"defect": "N on O's site"}, "method": {"name": "r²SCAN+rVV10 supercell at one k-point, searched from several starting structures in PBEsol, relaxed in VASP, given its energies by single points in our DFT code, corrected for its size, and set against HSE06's band edges", "program": "VASP 6.6.1 for the supercells' structures, with our DFT code for their energies, our DFT code for the band edges and the permittivity, and pydefect 0.10.1 for the correction", "known_error": "Twenty-four acceptors' levels were 0.26 eV from measured ones on average, and mostly too deep; formation energies were 0.5 eV off for Schottky and Frenkel pairs, nearly all in halides, and a like calculation of neutral oxygen vacancies was 0.8 eV off. All those tests but the oxygen vacancies' had VASP's energies for the supercells, and not our DFT code's. The cells weren't relaxed again in our DFT code, which would usually change the energies only slightly."}, "notes": ["Charges from +1 to −1 were calculated, in a supercell of 60 atoms whose images lie 10.1 Å apart. There, at one mean-value k-point, away from Γ, VASP relaxed eight defect structures with PBEsol, and then, with r²SCAN+rVV10, the best at each charge that the defect held. A relaxation stops, often at its first step in the second functional, once it is predicted to gain under 4 meV more in the first or 8 meV in the second, and that gain is counted. One that runs out of steps may have up to 50 meV left. The size correction (after Kumagai and Oba) uses a static permittivity of 10 to 30 by axis.", "N₂ and O₂ are taken as no richer than at 1000 K and 1 bar, and all else is at 0 K.", "Only the nearest neighbours are listed, so longer bonds may be left out.", "The remaining notes are on the crystal's structure and ground state.", "The gap in r²SCAN+rVV10 is typically 20 to 30% too narrow, by our tests."], "structure": {"cell": {"a": 5.061, "c": 20.541}, "sites": [["Ti", "6c", 0, 0, 0.1701], ["Sn", "6c", 0, 0, 0.393], ["O", "18f", 0.0012, 0.3554, 0.5519]], "relaxed_in": "r²SCAN+rVV10", "starting_structure": "a calculated one from the Materials Project"}, "values": {"host_band_gap_eV": 1.89, "stable_charges": [0, -1], "transition_levels": [{"charges": "0/-1", "above_valence_band_eV": 0.01, "below_conduction_band_eV": 1.88, "kind": "shallow acceptor"}], "formation_energy_with_fermi_level_at_valence_band_top_eV": {"0": 2.31, "-1": 2.32}, "formation_energy_with_fermi_level_in_mid_gap_eV": 1.38, "growth_for_these_energies": {"favours_the_defect": "most", "chemical_potentials_from_elements_at_0_K_eV": {"N": -1.03, "O": -2.93}, "in_equilibrium_with": ["the phases into which the crystal would decompose, in its place", "N₂ gas at 1000 K and 1 bar", "elemental Sn", "solid SnO₂ from the Materials Project"]}}, "ground_state": {"method": "r²SCAN+rVV10", "program": "our DFT code", "energy_above_hull_meV_per_atom": 27, "magnetic_order": "none"}, "notes_on_the_results": {"notes": ["Aligned by the mean electrostatic potential, HSE06's valence-band top lies 0.17 eV below r²SCAN+rVV10's, and its conduction-band bottom 0.53 eV above r²SCAN+rVV10's, whose gap is 1.19 eV with the supercell's settings. These values leave out spin–orbit coupling, which hardly changes the ground state's gap. Unless it is said below, a deep level stays put while those edges move, so its depth changes by that edge's shift.", "The formation energies and levels are from single points in our DFT code with r²SCAN+rVV10, at the same k-point, on the structures that VASP relaxed: the perfect cell's and the defect's at a charge of −1. The elements' energies are our DFT code's too, as the chemical potentials are. The structures, the spins, the orbitals that decide which states count and the band masses are VASP's. So are r²SCAN's own gap and band edges above.", "The level (0/−1) is shallow: no deeper state of its hole was found by a search that began in PBEsol, and a hydrogen-like model with a calculated band mass of 0.44 free-electron masses binds it by roughly 0.014 eV.", "At a charge of −1, it has 2 Ti at 1.89 Å and 1 Sn at 2.11 Å, where O had 2 Ti at 1.92 to 1.99 Å and 1 Sn at 2.12 Å.", "These energies put the crystal 27 meV per atom above its competing phases of other formulas, which is within the functional's error, so it is taken as level with them, which narrows the chemical potentials' range or fixes them."]}, "run_times": {"this_property": ["Our DFT code, r²SCAN single point, 2 runs (10 atoms): 6 s (81 k-points) and 10 s (256 k-points) on 4 vCPUs (AMD EPYC).", "Our DFT code, r²SCAN single point with band energies, 3 runs (10 atoms, 81 k-points): from 8 s (bands at 33 k-points) to 10 s (bands at 69 k-points) on 4 vCPUs (AMD EPYC), summing to 26 s.", "Our DFT code, HSE06 single point with band energies (10 atoms, 108 k-points, bands at 2 k-points): 52 s on 16 vCPUs (Intel Xeon).", "Our DFT code, r²SCAN single point with band energies (10 atoms, 196 k-points, bands at 4 k-points): 5 s on 4 vCPUs (AMD EPYC 9R45).", "Our DFT code, r²SCAN DFPT Γ-point phonons, permittivity and Born charges with their ground state (10 atoms, 108 k-points, further k-points of its own for the field's response): 67 s on 4 vCPUs (Intel Xeon 6975P-C).", "pydefect, finite-size charge corrections, 7 runs: 2 to 4 s each on 4 vCPUs, summing to 16 s.", "Our DFT code, r²SCAN+rVV10 single point, 2 runs (60 atoms, 1 k-point): 17 s and 52 s (charged cell) on 4 vCPUs (Intel Xeon).", "Our DFT code, r²SCAN+rVV10 single point with band energies (10 atoms, 196 k-points, bands at 4 k-points): 11 s on 4 vCPUs (Intel Xeon).", "Its runs, timed or not, include those on the perfect crystal, and any on an element, but not those behind its hull of competing phases."]}}